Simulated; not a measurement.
{"formula": "TlCu2BrCl2", "space_group": "P2_1/m", "property": "band gap", "method": {"name": "HSE06, without phonons or spin–orbit coupling, but for the values that name the coupling", "program": "dft", "known_error": "In our tests on 80 compounds of Cu or Ag, HSE06 missed the measured gap by 0.35 eV on average, and was usually too narrow."}, "notes": ["HSE06's band edges were sought on its k-mesh, at points where the ground state's bands lie at or near their edges, and where its own levels pointed to a narrower gap. So a place that symmetry doesn't fix is usually taken from those bands, and is only rough.", "The change that spin–orbit coupling makes to the gap is from HSE06 made self-consistent with it.", "In our tests on five halides of Tl or Pb, HSE06's gap with the coupling was 0.4 to 1.0 eV narrower than the measured one.", "Coordinates of k are in the reciprocal axes of the conventional cell.", "The remaining notes are on the crystal's structure and ground state.", "r²SCAN binds monovalent Cu in halides too weakly against divalent Cu and the metal, by 0.3 to 0.5 eV for each Cu atom in our tests against measurement. So it makes the real CuCl, CuBr and CuI unstable, and halides with less Cu too stable."], "values": {"band_gap_eV": 3.23, "gap_type": "indirect", "valence_top_at": "near k = (0, 0.4, 0)", "conduction_bottom_at": "zone-boundary point k = (0, 0, 0.5)", "least_direct_gap_eV": 3.4, "least_direct_gap_at": "zone-boundary point k = (0, 0, 0.5)", "band_gap_with_spin_orbit_eV": 3.1, "least_direct_gap_with_spin_orbit_eV": 3.26}, "structure": {"cell": {"a": 7.397, "b": 5.223, "c": 7.651, "beta": 110.04}, "sites": [["Tl", "2e", 0.1638, 0.25, 0.3303], ["Cu", "4f", 0.3875, 0.0015, 0.8308], ["Br", "2e", 0.6962, 0.25, 0.921], ["Cl", "2e", 0.1081, 0.25, 0.7214], ["Cl", "2e", 0.6154, 0.25, 0.4181]], "relaxed_in": "r²SCAN+rVV10", "starting_structure": "a calculated one from the Alexandria database"}, "ground_state": {"method": "r²SCAN+rVV10", "program": "dft", "energy_above_hull_meV_per_atom": 26, "band_gap_eV": 2.05, "band_gap_with_spin_orbit_eV": 1.92, "magnetic_order": "none"}, "run_times": {"this_property": ["HSE06 single point with band energies, 2 runs (12 atoms): 15 s (18 k-points, bands at 2 k-points) and 61 s (45 k-points, bands at 9 k-points) on 16 vCPUs (Intel Xeon).", "HSE06+SOC single point with band energies (12 atoms, 18 k-points, bands at 2 k-points): 2.1 min on 16 vCPUs (Intel Xeon).", "Together these used 54 vCPU-minutes."]}}